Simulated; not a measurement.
{"formula": "Ga2TaSbO8", "space_group": "Cmmm", "property": "Seebeck coefficient against doping and temperature", "of": {"carriers": "electrons"}, "method": {"name": "Boltzmann equation at a constant relaxation time, on HSE06's bands with spin–orbit coupling, as our own script fitted them to its levels and r²SCAN's", "program": "The DFT code and BoltzTraP2 26.3.1", "known_error": "In our only tests with gaps over 1 eV in r²SCAN, on three oxides and TiCoSb, whose gaps reach 2.2 eV, it fell short of all 14 measured coefficients, typically by a third."}, "notes": ["BoltzTraP2 interpolated the bands from 194 k-points that symmetry leaves distinct, and misses further points near the edges by about 1 meV.", "Each mass is that of one parabolic band with as many electrons and the same conductivity or Seebeck coefficient.", "While one sign of carrier conducts, the coefficient depends on how the relaxation time changes with energy, and not on its length. The second set of values has scattering in proportion to the density of states, which in doped crystals missed measurements by more, nearly always falling short, and sometimes had the wrong sign.", "Doping only moves the Fermi level in the static crystal's bands, which is crude at 10²¹ per cm³. Phonon drag and polarons are left out, and whether the crystal can be so doped or so heated isn't calculated.", "The remaining notes are on the crystal's structure and ground state.", "The gap in r²SCAN is typically 20 to 30% too narrow, by our tests."], "caution": "Some of these results are doubtful; see the notes after them.", "structure": {"cell": {"a": 6.42, "b": 6.611, "c": 6.118}, "sites": [["Ga", "4k", 0, 0, 0.2489], ["Ta", "2b", 0.5, 0, 0], ["Sb", "2c", 0.5, 0, 0.5], ["O", "4g", 0.1947, 0, 0], ["O", "4h", 0.195, 0, 0.5], ["O", "8n", 0, 0.3047, 0.2494]], "relaxed_in": "r²SCAN", "starting_structure": "a calculated one from the Alexandria database"}, "values": {"net_doping_per_cm3": [1e+18, 1e+19, 1e+20, 1e+21], "seebeck_coefficient_microvolt_per_K": {"300 K": [-485, -292, -134, -44], "600 K": [-603, -406, -222, -81], "900 K": [-667, -469, -277, -111]}, "seebeck_coefficient_with_scattering_by_density_of_states_microvolt_per_K": {"300 K": [-410, -219, -72, -29], "600 K": [-516, -321, -144, -49], "900 K": [-584, -387, -201, -71]}, "seebeck_coefficient_by_axis_microvolt_per_K": {"a": {"300 K": [-489, -297, -139, -44], "600 K": [-608, -411, -226, -77], "900 K": [-666, -469, -275, -100]}, "b": {"300 K": [-475, -282, -120, 5], "600 K": [-567, -370, -180, -10], "900 K": [-609, -411, -215, -30]}, "c": {"300 K": [-485, -292, -134, -48], "600 K": [-606, -409, -225, -87], "900 K": [-673, -475, -283, -120]}}, "conductivity_over_relaxation_time_1e18_per_ohm_m_s": {"300 K": [0.044, 0.44, 4.2, 35], "600 K": [0.041, 0.41, 4.0, 34], "900 K": [0.038, 0.38, 3.8, 33]}, "conductivity_over_relaxation_time_by_axis_1e18_per_ohm_m_s": {"a": {"300 K": [0.036, 0.36, 3.6, 32], "600 K": [0.035, 0.35, 3.5, 31], "900 K": [0.033, 0.33, 3.3, 28]}, "b": {"300 K": [0.013, 0.13, 1.2, 4.2], "600 K": [0.01, 0.1, 0.93, 3.8], "900 K": [0.0077, 0.076, 0.7, 3.3]}, "c": {"300 K": [0.082, 0.82, 8.0, 70], "600 K": [0.078, 0.78, 7.6, 69], "900 K": [0.074, 0.74, 7.3, 67]}}, "fermi_level_above_the_conduction_band_bottom_eV": {"300 K": [-0.08, -0.01, 0.08, 0.28], "600 K": [-0.22, -0.1, 0.04, 0.27], "900 K": [-0.39, -0.21, -0.02, 0.25]}, "conductivity_mass_in_electron_masses": {"300 K": [0.64, 0.65, 0.66, 0.8], "600 K": [0.68, 0.69, 0.7, 0.82], "900 K": [0.74, 0.74, 0.75, 0.86]}, "seebeck_mass_in_electron_masses": {"300 K": [0.94, 0.96, 1.1, 1.5], "600 K": [1.2, 1.2, 1.2, 1.4], "900 K": [1.3, 1.3, 1.3, 1.4]}, "highest_power_factor_over_relaxation_time_1e10_W_per_m_K2_s": {"300 K": 8.4, "600 K": 26, "900 K": 43}, "doping_at_that_power_factor_per_cm3": {"300 K": 3e+20, "600 K": 4e+20, "900 K": 6e+20}, "seebeck_coefficient_at_that_power_factor_microvolt_per_K": {"300 K": -81, "600 K": -124, "900 K": -146}, "with_a_coefficient_of_at_least_100_microvolt_per_K": {"highest_power_factor_over_relaxation_time_1e10_W_per_m_K2_s": {"300 K": 8.3}, "doping_at_that_power_factor_per_cm3": {"300 K": 2e+20}, "seebeck_coefficient_at_that_power_factor_microvolt_per_K": {"300 K": -100}}, "gap_of_these_bands_eV": 3.5}, "ground_state": {"method": "r²SCAN", "program": "dft", "energy_above_hull_meV_per_atom": 43, "magnetic_order": "none"}, "notes_on_the_results": {"notes": ["The bands are r²SCAN's, corrected by a fit to HSE06's own levels at 46 k-points. Near the edges the fit misses a point that is left out of it by about 3 meV, on average.", "The bands have a gap of 3.50 eV, against a gap of 2.35 eV in r²SCAN with spin–orbit coupling.", "Within 0.3 eV of their bottom, the conduction bands have minima at the zone-boundary point k = (0, 1, 0) (one valley) and at Γ (one valley, 0.07 eV higher). Here k is in the reciprocal axes of the conventional cell. Valleys with a barrier of under 15 meV between them count as one.", "The values without an axis are for grains of all orientations side by side. It can conduct under 5% as well along b as it does at best, so the coefficient there is of little use.", "The highest power factor is sought among the dopings of 10¹⁷ to 10²¹ per cm³ that give the coefficient the carriers' own sign, and leave the Fermi level within 0.5 eV of the gap. At 300 K its coefficient is under 100 μV/K in size, so the carriers' own conduction of heat would leave a poor thermoelectric."]}, "run_times": {"this_property": ["r²SCAN+SOC single point with band energies, 5 runs (12 atoms, 72 k-points): from 5 s (bands at 12 k-points) to 12 s (bands at 111 k-points) on 16 vCPUs (AMD EPYC), summing to 37 s.", "r²SCAN+SOC single point with band energies (12 atoms, 72 k-points, bands at 6 k-points): 17 s on 4 vCPUs (Intel Xeon).", "Gaussian-process model of a hybrid's correction to the bands, 3 runs: 2 s each on 4 vCPUs (AMD EPYC), summing to 6 s.", "HSE06+SOC single point with band energies, 2 runs (12 atoms, 32 k-points, light settings): 65 s (bands at 15 k-points) and 94 s (bands at 19 k-points) on 16 vCPUs (Intel Xeon).", "BoltzTraP2, band interpolation and Boltzmann transport (12 atoms, 7 bands, 194 irreducible k-points): 7 s on 4 vCPUs (AMD EPYC).", "BoltzTraP2, band interpolation and search for valleys (12 atoms, 7 bands, 194 irreducible k-points): 3 s on 4 vCPUs (AMD EPYC).", "Together these used 54 vCPU-minutes."]}}